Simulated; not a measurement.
{"formula": "CuFe2O2(PO4)2", "space_group": "P2_1/c", "property": "phonon spectrum", "method": {"name": "harmonic phonons by finite displacements in r²SCAN+U", "program": "Our DFT code for the forces and phonopy 4.13 for the interpolation, with our own scripts for the force constants and sums", "known_error": "In our tests of r²SCAN, 11 of 136 crystals with a measured structure had an imaginary mode, and in 7 crystals whose lowest mode was at 20i to 73i cm⁻¹, VASP's lay within 9 cm⁻¹ of it."}, "notes": ["The force constants are from frozen waves at 8 distinct wavevectors, on a superlattice that is at least 13 Å across.", "The k-mesh stands for a supercell 37 Å across, and not the 48 or more that we aim at in a metal, to keep within our limits on one calculation's memory and time.", "The electrons are smeared by 0.15 eV, which weakens any anomaly that comes from the Fermi surface.", "The zone's boundary is listed only where a wave doubles the cell.", "r²SCAN can invent an imaginary mode in a magnetic metal: in our test it gave a stable ferromagnet (hcp Co) a large one, in two programs.", "The k-points can move a metal's low modes far: in our tests a denser mesh raised one by half in one metal, and made a large imaginary one real in another.", "The dispersion's lines are in the reciprocal axes of the conventional cell, and run from Γ up to the wave that doubles the primitive cell. A point with * is interpolated, which is least sure for the lowest branches, and can make a real mode imaginary.", "A negative frequency is an imaginary one.", "Wavevectors q are in the reciprocal axes of the conventional cell.", "The remaining notes are on the crystal's structure and ground state.", "r²SCAN binds monovalent Cu in oxides too weakly against divalent Cu and the metal, by about 0.1 eV for each Cu atom in our test against measurement. So it makes Cu₂O unstable against CuO and Cu, though the real one is stable.", "r²SCAN+U can choose the wrong magnetic order, or give one to a crystal that really has none."], "caution": "Some of these results are doubtful; see the notes after them.", "values": {"has_imaginary_modes": true, "most_imaginary_frequency_cm-1": -75, "most_imaginary_at": "q = (1/2, 0, 0)", "highest_frequency_cm-1": 1077, "optical_frequencies_at_gamma_cm-1": [-54, 52, 110, 113, 114, 121, 126, 129, 143, 156, 169, 171, 180, 182, 189, 195, 196, 205, 217, 219, 235, 241, 242, 245, 255, 261, 270, 271, 280, 285, 291, 297, 299, 304, 305, 310, 331, 335, 338, 342, 346, 358, 359, 365, 369, 376, 380, 386, 399, 433, 445, 475, 479, 482, 495, 511, 511, 515, 528, 534, 537, 544, 555, 579, 586, 587, 594, 602, 604, 642, 649, 904, 911, 920, 921, 1004, 1010, 1014, 1020, 1030, 1034, 1036, 1058, 1062, 1069, 1071, 1074], "frequencies_at_zone_boundary_cm-1": {"q = (1/2, 0, 0)": [-75, 17, 63, 95, 105, 123, 126, 130, 135, 139, 142, 143, 155, 162, 165, 169, 174, 185, 187, 194, 196, 203, 212, 218, 238, 251, 252, 256, 260, 273, 273, 278, 283, 291, 298, 301, 306, 310, 311, 328, 328, 330, 332, 339, 356, 361, 363, 368, 384, 385, 393, 402, 427, 449, 474, 484, 497, 503, 506, 511, 514, 521, 533, 538, 553, 555, 575, 586, 589, 590, 594, 599, 648, 656, 904, 910, 919, 924, 1010, 1010, 1017, 1020, 1030, 1036, 1041, 1052, 1061, 1065, 1074, 1075], "q = (1/2, 1/2, 0)": [-55, -55, 82, 82, 92, 92, 96, 96, 124, 124, 139, 139, 153, 153, 176, 176, 189, 189, 205, 205, 217, 217, 225, 225, 244, 244, 252, 252, 266, 266, 279, 279, 282, 282, 292, 292, 300, 300, 326, 326, 335, 335, 345, 345, 356, 356, 369, 369, 372, 372, 395, 395, 440, 440, 481, 481, 495, 495, 509, 509, 523, 523, 539, 539, 550, 550, 578, 578, 588, 588, 602, 602, 650, 650, 912, 912, 916, 916, 1011, 1011, 1014, 1014, 1032, 1032, 1055, 1055, 1063, 1063, 1069, 1069], "q = (0, 1/2, 0)": [-47, -47, 76, 76, 94, 94, 113, 113, 128, 128, 149, 149, 166, 166, 171, 171, 178, 178, 194, 194, 205, 205, 218, 218, 222, 222, 253, 253, 268, 268, 276, 276, 288, 288, 292, 292, 315, 315, 323, 323, 338, 338, 347, 347, 354, 354, 372, 372, 380, 380, 390, 390, 435, 435, 484, 484, 488, 488, 503, 503, 523, 523, 537, 537, 550, 550, 576, 576, 593, 593, 608, 608, 644, 644, 910, 910, 918, 918, 1008, 1008, 1013, 1013, 1034, 1034, 1053, 1053, 1058, 1058, 1070, 1070], "q = (1/2, 1/2, 1/2)": [71, 71, 91, 91, 106, 106, 116, 116, 125, 125, 157, 157, 170, 170, 170, 170, 193, 193, 210, 210, 218, 218, 218, 218, 240, 240, 250, 250, 271, 271, 273, 273, 290, 290, 295, 295, 312, 312, 315, 315, 338, 338, 343, 343, 359, 359, 366, 366, 384, 384, 399, 399, 448, 448, 481, 481, 497, 497, 509, 509, 532, 532, 541, 541, 551, 551, 580, 580, 588, 588, 595, 595, 650, 650, 912, 912, 914, 914, 1009, 1009, 1013, 1013, 1037, 1037, 1045, 1045, 1069, 1069, 1070, 1070], "q = (0, 0, 1/2)": [75, 75, 91, 91, 111, 111, 121, 121, 131, 131, 142, 142, 164, 164, 170, 170, 192, 192, 197, 197, 217, 217, 228, 228, 238, 238, 249, 249, 270, 270, 282, 282, 289, 289, 306, 306, 310, 310, 321, 321, 336, 336, 344, 344, 359, 359, 371, 371, 382, 382, 393, 393, 445, 445, 486, 486, 503, 503, 506, 506, 528, 528, 530, 530, 548, 548, 582, 582, 590, 590, 606, 606, 644, 644, 908, 908, 918, 918, 1008, 1008, 1019, 1019, 1028, 1028, 1049, 1049, 1070, 1070, 1074, 1074], "q = (1/2, 0, 1/2)": [76, 76, 106, 106, 114, 114, 120, 120, 144, 144, 153, 153, 154, 154, 180, 180, 193, 193, 203, 203, 209, 209, 217, 217, 239, 239, 244, 244, 258, 258, 283, 283, 294, 294, 304, 304, 307, 307, 316, 316, 340, 340, 346, 346, 358, 358, 367, 367, 381, 381, 400, 400, 448, 448, 480, 480, 499, 499, 507, 507, 533, 533, 540, 540, 546, 546, 583, 583, 587, 587, 597, 597, 649, 649, 906, 906, 919, 919, 1009, 1009, 1013, 1013, 1035, 1035, 1051, 1051, 1062, 1062, 1075, 1075], "q = (0, 1/2, 1/2)": [91, 91, 108, 108, 110, 110, 132, 132, 135, 135, 139, 139, 165, 165, 178, 178, 185, 185, 194, 194, 208, 208, 218, 218, 235, 235, 249, 249, 274, 274, 276, 276, 297, 297, 301, 301, 310, 310, 323, 323, 339, 339, 343, 343, 361, 361, 367, 367, 384, 384, 389, 389, 445, 445, 489, 489, 500, 500, 508, 508, 529, 529, 531, 531, 550, 550, 579, 579, 591, 591, 604, 604, 644, 644, 913, 913, 914, 914, 1010, 1010, 1014, 1014, 1041, 1041, 1049, 1049, 1065, 1065, 1068, 1068]}, "dispersion_cm-1": {"(ζ, 0, 0)": {"ζ = 0": [-54, 0, 0, 0, 52, 110, 113, 114, 121, 126, 129, 143, 156, 169, 171, 180, 182, 189, 195, 196, 205, 217, 219, 235, 241, 242, 245, 255, 261, 270, 271, 280, 285, 291, 297, 299, 304, 305, 310, 331, 335, 338, 342, 346, 358, 359, 365, 369, 376, 380, 386, 399, 433, 445, 475, 479, 482, 495, 511, 511, 515, 528, 534, 537, 544, 555, 579, 586, 587, 594, 602, 604, 642, 649, 904, 911, 920, 921, 1004, 1010, 1014, 1020, 1030, 1034, 1036, 1058, 1062, 1069, 1071, 1074], "ζ = 1/4*": [-57, 35, 41, 71, 82, 100, 115, 118, 130, 132, 137, 150, 154, 159, 172, 173, 181, 183, 194, 205, 207, 214, 215, 216, 233, 243, 252, 258, 259, 268, 269, 283, 290, 295, 297, 298, 304, 310, 319, 326, 330, 333, 334, 338, 361, 364, 367, 371, 371, 378, 392, 401, 431, 447, 474, 482, 488, 500, 507, 513, 514, 527, 528, 539, 551, 554, 577, 586, 588, 593, 596, 602, 645, 652, 904, 910, 920, 922, 1007, 1011, 1017, 1018, 1028, 1035, 1044, 1051, 1063, 1067, 1070, 1075], "ζ = 1/2": [-75, 17, 63, 95, 105, 123, 126, 130, 135, 139, 142, 143, 155, 162, 165, 169, 174, 185, 187, 194, 196, 203, 212, 218, 238, 251, 252, 256, 260, 273, 273, 278, 283, 291, 298, 301, 306, 310, 311, 328, 328, 330, 332, 339, 356, 361, 363, 368, 384, 385, 393, 402, 427, 449, 474, 484, 497, 503, 506, 511, 514, 521, 533, 538, 553, 555, 575, 586, 589, 590, 594, 599, 648, 656, 904, 910, 919, 924, 1010, 1010, 1017, 1020, 1030, 1036, 1041, 1052, 1061, 1065, 1074, 1075]}, "(0, ζ, 0)": {"ζ = 0": [-54, 0, 0, 0, 52, 110, 113, 114, 121, 126, 129, 143, 156, 169, 171, 180, 182, 189, 195, 196, 205, 217, 219, 235, 241, 242, 245, 255, 261, 270, 271, 280, 285, 291, 297, 299, 304, 305, 310, 331, 335, 338, 342, 346, 358, 359, 365, 369, 376, 380, 386, 399, 433, 445, 475, 479, 482, 495, 511, 511, 515, 528, 534, 537, 544, 555, 579, 586, 587, 594, 602, 604, 642, 649, 904, 911, 920, 921, 1004, 1010, 1014, 1020, 1030, 1034, 1036, 1058, 1062, 1069, 1071, 1074], "ζ = 5/24*": [-55, -21, 31, 52, 67, 107, 112, 113, 128, 128, 134, 139, 158, 169, 176, 177, 183, 189, 193, 194, 205, 216, 218, 221, 235, 237, 246, 257, 259, 271, 272, 280, 287, 289, 291, 304, 307, 307, 314, 327, 337, 338, 342, 348, 356, 357, 366, 373, 376, 379, 385, 399, 433, 442, 476, 482, 484, 493, 506, 508, 519, 527, 535, 537, 545, 554, 577, 581, 591, 594, 605, 605, 642, 647, 905, 913, 917, 921, 1005, 1011, 1012, 1018, 1031, 1035, 1039, 1059, 1060, 1068, 1070, 1072], "ζ = 1/4*": [-55, -26, 38, 62, 71, 108, 110, 112, 129, 129, 134, 142, 158, 169, 176, 176, 182, 187, 193, 196, 205, 216, 216, 218, 233, 235, 248, 256, 260, 271, 273, 280, 287, 288, 291, 303, 308, 309, 316, 326, 338, 339, 342, 348, 355, 357, 367, 375, 377, 379, 384, 398, 432, 441, 477, 483, 484, 493, 505, 507, 520, 526, 536, 537, 545, 554, 577, 580, 591, 594, 605, 606, 642, 647, 905, 913, 916, 921, 1005, 1011, 1012, 1017, 1032, 1035, 1041, 1059, 1059, 1066, 1070, 1071], "ζ = 1/2": [-47, -47, 76, 76, 94, 94, 113, 113, 128, 128, 149, 149, 166, 166, 171, 171, 178, 178, 194, 194, 205, 205, 218, 218, 222, 222, 253, 253, 268, 268, 276, 276, 288, 288, 292, 292, 315, 315, 323, 323, 338, 338, 347, 347, 354, 354, 372, 372, 380, 380, 390, 390, 435, 435, 484, 484, 488, 488, 503, 503, 523, 523, 537, 537, 550, 550, 576, 576, 593, 593, 608, 608, 644, 644, 910, 910, 918, 918, 1008, 1008, 1013, 1013, 1034, 1034, 1053, 1053, 1058, 1058, 1070, 1070]}, "(0, 0, ζ)": {"ζ = 0": [-54, 0, 0, 0, 52, 110, 113, 114, 121, 126, 129, 143, 156, 169, 171, 180, 182, 189, 195, 196, 205, 217, 219, 235, 241, 242, 245, 255, 261, 270, 271, 280, 285, 291, 297, 299, 304, 305, 310, 331, 335, 338, 342, 346, 358, 359, 365, 369, 376, 380, 386, 399, 433, 445, 475, 479, 482, 495, 511, 511, 515, 528, 534, 537, 544, 555, 579, 586, 587, 594, 602, 604, 642, 649, 904, 911, 920, 921, 1004, 1010, 1014, 1020, 1030, 1034, 1036, 1058, 1062, 1069, 1071, 1074], "ζ = 1/4*": [39, 51, 65, 83, 92, 109, 115, 122, 130, 130, 140, 144, 151, 155, 176, 185, 185, 197, 200, 202, 202, 210, 218, 238, 240, 243, 245, 253, 259, 270, 272, 273, 288, 297, 300, 307, 309, 312, 319, 322, 329, 336, 344, 350, 361, 363, 368, 370, 370, 378, 391, 399, 442, 443, 479, 482, 487, 499, 505, 513, 519, 527, 529, 541, 542, 556, 580, 584, 588, 593, 604, 604, 642, 647, 905, 910, 919, 920, 1004, 1011, 1017, 1020, 1029, 1030, 1040, 1055, 1066, 1070, 1071, 1075], "ζ = 1/2": [75, 75, 91, 91, 111, 111, 121, 121, 131, 131, 142, 142, 164, 164, 170, 170, 192, 192, 197, 197, 217, 217, 228, 228, 238, 238, 249, 249, 270, 270, 282, 282, 289, 289, 306, 306, 310, 310, 321, 321, 336, 336, 344, 344, 359, 359, 371, 371, 382, 382, 393, 393, 445, 445, 486, 486, 503, 503, 506, 506, 528, 528, 530, 530, 548, 548, 582, 582, 590, 590, 606, 606, 644, 644, 908, 908, 918, 918, 1008, 1008, 1019, 1019, 1028, 1028, 1049, 1049, 1070, 1070, 1074, 1074]}}, "density_of_states": {"bin_width_cm-1": 100, "percent_of_modes": [4, 17, 18, 18, 6, 14, 4, 0, 0, 4, 13], "percent_imaginary": 0.4}, "mean_frequency_cm-1": null, "zero_point_energy_meV_per_atom": null, "vibrational_entropy_J_per_K_mol_atoms": null, "isochoric_heat_capacity_J_per_K_mol_atoms": null}, "structure": {"cell": {"a": 6.836, "b": 8.026, "c": 6.972, "beta": 117.89}, "sites": [["Cu", "2a", 0, 0, 0], ["Fe", "4e", 0.2531, 0.2243, 0.4762], ["P", "4e", 0.2596, 0.5953, 0.2543], ["O", "4e", 0.073, 0.7143, 0.1187], ["O", "4e", 0.1547, 0.0341, 0.8503], ["O", "4e", 0.2181, 0.142, 0.2036], ["O", "4e", 0.334, 0.014, 0.6218], ["O", "4e", 0.4488, 0.6922, 0.4308]], "relaxed_in": "r²SCAN+U (U = 2.5 eV on Fe)", "starting_structure": "a calculated one from the Materials Project"}, "ground_state": {"method": "r²SCAN+U", "program": "our DFT code", "energy_above_hull_meV_per_atom": 109, "magnetic_order": "antiferromagnetic"}, "notes_on_the_results": {"notes": ["The imaginary modes weren't calculated again with more k-points, although too few can make one where the bands are steep.", "There are imaginary modes at 4 of the 8 wavevectors that were calculated. The lowest calculated mode is 75i cm⁻¹ at q = (1/2, 0, 0). It has 50% of its kinetic energy on O, 22% on Cu and 19% on Fe. O moves furthest. So the crystal, as calculated, would distort at 0 K, unless zero-point motion prevents it. Heat can make such a structure stable, which harmonic phonons can't show.", "The sums over the modes don't count as values, since they need every mode to be real. With every imaginary mode, which is 0.4% of all, taken as a real one of the same size, the sums over the zone give a mean frequency of 450 cm⁻¹, a zero-point energy of 83.7 meV per atom, and at 298 K an entropy of 16.8 and a heat capacity of 17.1 J/(K·mol of atoms). The lowest gap in the spectrum runs from 402 to 427 cm⁻¹.", "It's calculated as a metal, without LO–TO splitting, so if the real crystal has a gap, the top of each band of modes may be too low.", "The forces are those of its calculated antiferromagnetic order at 0 K.", "The remaining notes are on the crystal's structure and ground state.", "The ground state's Fermi level lies about 0.5 eV below a gap of about 0.4 eV, with 4 holes between them for every 60 atoms.", "The crystal comes out as a metal with its U, which suits insulators: a U favours moments, and an order of charges or orbitals that would open a gap can be missed."]}, "run_times": {"this_property": ["Our DFT code, r²SCAN+U single point, 215 runs (spin-polarised): from 97 s (60 atoms, 64 k-points) to 12 min (120 atoms, 32 k-points) on 16 vCPUs, summing to 14 h.", "phonopy, phonon spectrum and thermal properties from given force constants (30 atoms): 4 s on 4 vCPUs (AMD EPYC).", "phonopy, phonon density of states from given force constants (30 atoms): 3 s on 4 vCPUs (AMD EPYC).", "phonopy, phonon dispersion from given force constants (30 atoms): 2 s on 4 vCPUs (AMD EPYC).", "Together these used 217 vCPU-hours."]}}